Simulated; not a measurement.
{"film": "amorphous La₂Hf₂O₇", "guest": "Hf", "charge": "+4", "method": "Plane-wave PAW DFT in our DFT code, at Γ, in fixed periodic cells with one added atom of the guest. Many starts were proposed by a learned potential, and r²SCAN found every structure here, with a cutoff of 330 eV, coarse grids and a held total spin. Energies are single points at those structures, with a free spin and the program's search for lower electronic states, in r²SCAN, r²SCAN+rVV10 and PBEsol at 570 eV, and in HSE06 and DD-PBE0 at 510 eV. (The cutoffs are smooth, and the program's warnings quote their upper ends, 10% higher.) Another method may prefer another site, spin or path than r²SCAN's. DD-PBE0 is PBE0 with 1/ε∞ of exact exchange, here 0.24. A full shell with a wide gap was tested for a magnetic state only in r²SCAN. There is no spin–orbit coupling, and no thermal or zero-point term. A cell's highest filled and lowest empty Kohn–Sham levels are given where they lie at the guest, shifted for its images, which can put them outside the gap.", "cells": "The film is modelled by 6 periodic cells, with no surface, which were chosen from 8 for a low energy and a wide gap. First the learned potential PET-MAD-S 1.6 quenched them from the melt at a median rate of about 80 K/ps, with springs to keep hot anions from pairing. r²SCAN, in an earlier build of our DFT code, then aged each by keeping whichever of over 100 local disturbances lowered it, and r²SCAN+rVV10 relaxed it to zero stress. This record uses 2 of them.", "check_against_measurements": "This film and charge haven't been checked. In the method's main check, which it missed, singly charged ions' barriers in SiO₂ and As₂Se₃ were about a quarter too low. Six looser comparisons were from 56% too low to 31% too high, and four disputed or doubtful measurements were missed by factors of 2 to 9.", "known_errors": "Cells' barriers scatter by a median 21% of their mean. A missed chain leaves a barrier too high, and a missed site too low. Searched twice as hard from another seed, 11 barriers under 2.8 eV moved by a mean of 7% (37% at worst). Higher ones are usually too high: 11 moved by a mean of 12% (39% at worst), mostly downwards. The RPA, at r²SCAN's structures, differed from 113 full shells' barriers by a mean of 4%, and VASP's r²SCAN from 14 barriers by 1%. In cells four times as large, 9 barriers at charge +1 moved by a mean of 1.4%, and 3 other saddles weren't found again. Real films have rarer and deeper traps, and other defects, than a few small cells do.", "film_alone": {"atoms_in_a_cell": {"Hf": 20, "La": 20, "O": 70}, "density_g_per_cm3": 7.73, "r²SCAN_permittivity_at_Γ_as_a_median_of_three_cells": {"static": 21.91, "optical": 4.13}, "gap_at_Γ_eV": {"r²SCAN": 4.1, "r²SCAN+rVV10": 4.03, "PBEsol": 3.6, "HSE06": 5.19, "DD-PBE0": 5.84}}, "definitions": "A cell's barrier is the highest top on the lowest chain of hops found that takes the guest from its lowest site to a site at least 10 Å away, and counts from the lowest site. The search, in r²SCAN, pulled the guest from the low sites in many directions, ran elastic bands between some of them, converged the saddles that mattered, and relaxed to both sides of each. The other methods were run only at the first site and r²SCAN's one or two highest tops, so they can miss their own highest. It's that atom's own barrier, with no field and no other defect. The charge is the whole cell's, and the barrier has no correction for its images. The film's strain energy is that of its atoms as they stand, with the guest taken away, over the untouched film. Its lasting change compares the last site with the first, each emptied and relaxed. Two of the film's atoms count as bonded up to 0.33 Å over their covalent radii's sum, unless both are Si, Ge, B or P and they share two or more N, O or C neighbours. A bond is listed as broken or made only if their distance also changes by over 0.5 Å, and a metal's contacts with metals, Si or Ge aren't listed.", "this_charge's_mean_energy_over_the_stablest_at_mid-gap_eV": {"r²SCAN": 0.0, "HSE06": 0.0}, "mean_barrier_eV": {"r²SCAN": 3.77, "r²SCAN+rVV10": 3.78, "PBEsol": 3.33, "HSE06": 3.75, "DD-PBE0": 3.77}, "methods_spread_percent_of_r²SCAN's": 12, "methods_agree_on_the_cells'_order": true, "rates": {"about": "log₁₀ of the rate a second of such a move, from each method's mean barrier, with an assumed prefactor of 10¹³ a second, no field, and the film and the charge unchanged. An error of 0.2 eV is 1.5 powers of ten at 400 °C.", "100 °C": {"r²SCAN": -37.9, "r²SCAN+rVV10": -38.1, "PBEsol": -32.0, "HSE06": -37.6, "DD-PBE0": -37.9, "r²SCAN's_slowest_and_fastest_cells": [-41.4, -34.4]}, "400 °C": {"r²SCAN": -15.2, "r²SCAN+rVV10": -15.3, "PBEsol": -11.9, "HSE06": -15.1, "DD-PBE0": -15.2, "r²SCAN's_slowest_and_fastest_cells": [-17.1, -13.3]}}, "by_cell": {"cell 1": {"search": "6 paths that a learned potential proposed, 164 pulls and 4 bands met 129 sites and 30 converged saddles, in 8,961 force calls, of which the last 4,739 gained little or nothing.", "barrier_eV": {"r²SCAN": 3.51, "r²SCAN+rVV10": 3.54, "PBEsol": 3.19, "HSE06": 3.57, "DD-PBE0": 3.59}, "r²SCAN": {"lowest_site": {"film's_bonds_changed": {"broken": {"Hf–O": 5, "La–O": 6}, "made": {"Hf–O": 5, "La–O": 4}}, "neighbours_Å": "O 2.03, O 2.04, O 2.04, O 2.05, O 2.17, O 2.18", "guest's_Bader_charge_e": 2.65, "cell's_moment_μB": 0, "film's_strain_energy_eV": 9.79, "atoms_within_3.6_Å_of_the_guest_xyz": "O 1.03 -1.73 0.25; O -1.38 -0.38 -1.45; O -1.48 -0.60 1.27; O 0.80 1.40 -1.27; O 1.39 0.41 1.62; O -1.04 1.76 0.76; Hf -2.90 -0.99 -0.25; La 1.10 2.73 1.16; Hf 2.84 -0.93 1.10; O 3.08 -0.28 -0.82; Hf -1.88 1.06 2.58; O -2.05 -2.92 0.19; La -0.59 1.13 -3.35"}, "highest_top": {"distance_from_the_lowest_site_Å": 10.7, "film's_bonds_changed_since_then": {"broken": {"Hf–O": 6, "La–O": 5}, "made": {"Hf–O": 5, "La–O": 9}}, "neighbours_Å": "O 1.91, O 1.95, O 1.97, O 1.98", "guest's_Bader_charge_e": 2.52, "cell's_moment_μB": 0, "film's_strain_energy_eV": 10.74, "atoms_within_3.6_Å_of_the_guest_xyz": "O 1.61 0.20 -1.00; O -0.71 -1.12 1.44; O -1.04 -1.11 -1.25; O -0.02 1.75 0.92; Hf -2.13 -2.17 0.17; O 2.12 -1.09 1.94; O -2.34 1.47 -1.41; La 2.24 1.21 1.90; La 0.22 -0.20 -3.28; Hf -1.19 -0.07 3.18; La -2.32 2.45 0.75"}, "hops": [{"top_eV": 1.54, "neighbours_at_the_top_Å": "O 1.95, O 2.08, O 2.10, O 2.12, O 2.15, O 2.19", "next_site_eV": -0.01, "neighbours_there_Å": "O 1.99, O 2.06, O 2.09, O 2.09, O 2.14, O 2.20", "guest_moves_Å": 0.4, "film's_largest_move_Å": 2.7, "lesser_sites_passed": 5}, {"top_eV": 2.8, "neighbours_at_the_top_Å": "O 1.95, O 1.95, O 1.96, O 2.03", "next_site_eV": 1.34, "neighbours_there_Å": "O 1.93, O 1.98, O 2.03, O 2.05, O 2.21", "guest_moves_Å": 3.3, "film's_largest_move_Å": 2.4, "lesser_sites_passed": 4}, {"top_eV": 3.12, "neighbours_at_the_top_Å": "O 1.92, O 1.93, O 1.93, O 2.04", "next_site_eV": 0.56, "neighbours_there_Å": "O 1.95, O 1.96, O 2.02, O 2.12, O 2.19", "guest_moves_Å": 2.5, "film's_largest_move_Å": 1.9, "lesser_sites_passed": 1}, {"top_eV": 2.59, "neighbours_at_the_top_Å": "O 1.93, O 2.00, O 2.02, O 2.13, O 2.49, O 2.83", "next_site_eV": 1.17, "neighbours_there_Å": "O 1.94, O 2.01, O 2.03, O 2.04, O 2.13", "guest_moves_Å": 4.6, "film's_largest_move_Å": 2.1, "lesser_sites_passed": 5}, {"top_eV": 3.2, "neighbours_at_the_top_Å": "O 1.92, O 1.93, O 2.05, O 2.06, O 2.93", "next_site_eV": 1.7, "neighbours_there_Å": "O 2.00, O 2.04, O 2.12, O 2.13, O 2.15, O 2.17", "guest_moves_Å": 1.8, "film's_largest_move_Å": 2.3, "lesser_sites_passed": 3}, {"top_eV": 3.51, "neighbours_at_the_top_Å": "O 1.91, O 1.95, O 1.97, O 1.98", "next_site_eV": 1.67, "neighbours_there_Å": "O 1.98, O 1.99, O 2.01, O 2.01, O 2.05", "guest_moves_Å": 2.1, "film's_largest_move_Å": 1.8}], "film's_bonds_changed_at_the_end": {"broken": {"Hf–O": 6, "La–O": 8}, "made": {"Hf–O": 6, "La–O": 11}}, "lasting_change_in_the_film_eV": -1.08}}, "cell 2": {"search": "4 paths that a learned potential proposed, 277 pulls and 14 bands met 242 sites and 30 converged saddles, in 18,173 force calls, of which the last 62 gained little or nothing.", "barrier_eV": {"r²SCAN": 4.03, "r²SCAN+rVV10": 4.03, "PBEsol": 3.47, "HSE06": 3.93, "DD-PBE0": 3.95}, "r²SCAN": {"lowest_site": {"film's_bonds_changed": {"broken": {"Hf–O": 6, "La–O": 16}, "made": {"Hf–O": 5, "La–O": 15}}, "neighbours_Å": "O 2.05, O 2.08, O 2.09, O 2.10, O 2.22, O 2.39", "guest's_Bader_charge_e": 2.67, "cell's_moment_μB": 0, "film's_strain_energy_eV": 10.18, "atoms_within_3.6_Å_of_the_guest_xyz": "O 0.79 -1.87 0.27; O 0.39 1.42 1.46; O -1.92 0.15 -0.81; O -1.26 -0.78 1.48; O 1.99 0.79 -0.57; O 0.55 -0.71 -2.21; O 0.22 2.27 -1.97; Hf -3.10 0.04 1.04; Hf 1.73 1.02 -2.60; Hf 1.34 -2.60 -1.60; O 2.60 -0.35 2.06; Hf 1.15 0.62 3.15; O -0.77 -2.95 -1.65"}, "highest_top": {"distance_from_the_lowest_site_Å": 10.3, "film's_bonds_changed_since_then": {"broken": {"Hf–O": 5, "La–O": 24}, "made": {"Hf–O": 7, "La–O": 22}}, "neighbours_Å": "O 1.99, O 2.01, O 2.08, O 2.09, O 2.18, O 2.64, O 2.74", "guest's_Bader_charge_e": 2.59, "cell's_moment_μB": 0, "film's_strain_energy_eV": 11.6, "atoms_within_3.6_Å_of_the_guest_xyz": "O 1.52 -0.21 1.27; O 1.09 0.48 -1.63; O -1.45 -1.09 -1.02; O 0.16 2.06 0.26; O -0.90 -1.00 1.71; O -2.22 1.42 -0.09; O 1.38 -2.35 -0.31; La -1.47 0.66 -2.68; La -0.67 -3.10 0.25; La 2.56 1.91 0.16; La -0.84 2.00 2.58; La -3.36 -0.29 0.97; Hf 0.76 -1.43 3.12; Hf 3.01 -1.74 0.58"}, "hops": [{"top_eV": 2.2, "neighbours_at_the_top_Å": "O 2.02, O 2.10, O 2.13, O 2.15, O 2.19, O 2.33, O 2.79", "next_site_eV": 1.37, "neighbours_there_Å": "O 2.00, O 2.03, O 2.11, O 2.14, O 2.23, O 2.24", "guest_moves_Å": 2.3, "film's_largest_move_Å": 1.6, "lesser_sites_passed": 6}, {"top_eV": 3.7, "neighbours_at_the_top_Å": "O 1.94, O 1.95, O 2.01, O 2.07, O 2.42, O 2.72", "next_site_eV": 2.29, "neighbours_there_Å": "O 2.00, O 2.03, O 2.05, O 2.06, O 2.16, O 2.35", "guest_moves_Å": 2.0, "film's_largest_move_Å": 1.4}, {"top_eV": 3.87, "neighbours_at_the_top_Å": "O 1.95, O 1.95, O 2.02, O 2.08, O 2.12", "next_site_eV": 1.51, "neighbours_there_Å": "O 1.96, O 1.99, O 2.08, O 2.08, O 2.10", "guest_moves_Å": 2.1, "film's_largest_move_Å": 2.4, "lesser_sites_passed": 3}, {"top_eV": 3.28, "top_is": "the highest point of a pull or a band, as no saddle converged", "neighbours_at_the_top_Å": "O 1.90, O 1.97, O 1.99, O 2.02", "next_site_eV": 1.06, "neighbours_there_Å": "O 1.94, O 2.01, O 2.02, O 2.09, O 2.40, O 2.87", "guest_moves_Å": 2.4, "film's_largest_move_Å": 2.0}, {"top_eV": 3.1, "neighbours_at_the_top_Å": "O 1.97, O 2.08, O 2.10, O 2.12, O 2.25, O 2.35", "next_site_eV": 1.42, "neighbours_there_Å": "O 1.98, O 2.02, O 2.12, O 2.15, O 2.17, O 2.25", "guest_moves_Å": 1.7, "film's_largest_move_Å": 2.0, "lesser_sites_passed": 3}, {"top_eV": 4.03, "neighbours_at_the_top_Å": "O 1.99, O 2.01, O 2.08, O 2.09, O 2.18, O 2.64, O 2.74", "next_site_eV": 3.1, "neighbours_there_Å": "O 2.02, O 2.06, O 2.07, O 2.08, O 2.11, O 2.20", "guest_moves_Å": 3.3, "film's_largest_move_Å": 1.7, "lesser_sites_passed": 3}], "film's_bonds_changed_at_the_end": {"broken": {"Hf–O": 5, "La–O": 23}, "made": {"Hf–O": 6, "La–O": 23}}, "lasting_change_in_the_film_eV": -1.04}}}, "doubts": ["Some of these results are doubtful; see the notes after them."], "notes_on_the_results": {"doubts": ["The search in cell 2 was still finding lower chains or sites near its end."]}, "run_times": ["further relaxations at one charge, in r²SCAN at the searches' cutoff, in our DFT code, 2 runs (111 atoms): 116 to 118 s each on one H100.", "a stretch of the search for hops, in r²SCAN at the searches' cutoff, in our DFT code, 5 runs (111 atoms): 420 to 1,059 s each on one H100.", "searches for saddles and their ends with a learned potential, and not DFT, 4 runs (111 atoms): 572 to 792 s each on one shared H100.", "saddles from proposed paths, in r²SCAN at the searches' cutoff, in our DFT code, 2 runs (111 atoms): 130 to 164 s each on one H100.", "bands that could complete a lower chain, in r²SCAN at the searches' cutoff, in our DFT code, 2 runs (111 atoms): 16 to 35 s each on one H100.", "single points in r²SCAN, with the search for lower states, in our DFT code, 8 runs (110 to 111 atoms): 250 to 993 s each on 8 vCPUs (AMD EPYC 9755).", "single points in r²SCAN, then r²SCAN+rVV10, then PBEsol, with the search for lower states, in our DFT code, 5 runs (111 atoms): 234 to 339 s each on 8 vCPUs (AMD EPYC 9755).", "single points in HSE06, then DD-PBE0, with the search for lower states, in our DFT code, 5 runs (111 atoms): 19 to 28 s each on one H100.", "relaxations of the film with the guest taken out, in r²SCAN at the searches' cutoff, in our DFT code, 2 runs (110 atoms): 887 to 1,451 s each on 4 vCPUs (AMD EPYC 9755)."]}